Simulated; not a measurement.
{"formula": "Ti4MnSb2", "space_group": "I4/mcm", "property": "orbital make-up of the electronic states", "method": {"name": "r²SCAN, with Löwdin's projections of the states", "program": "our DFT code", "known_error": "In our tests on 61 crystals, our DFT code and VASP agreed within 0.05 eV on a centre and 1 point on a share nine times in ten, but another choice of orbitals often changes a share by 10 to 60% of itself, and typically moves a centre by 0.1 eV, or by 0.3 for an early metal's d and 0.7 for a metal's p."}, "notes": ["Our DFT code projects the states on free atoms' orbitals, made orthogonal by Löwdin's method, and our own script averages over energy, so counts and shares are approximate.", "A shell's centre is the mean energy of the middle 80% of its filled states, over all its element's atoms, and its marks are the means around their 10% and 90% points. Its count includes its share of the bonds, so a formally empty shell has one too.", "Energies are from the Fermi level, and states are counted down to −12 eV, or −17 for Ti 3d, Sb 5s and Sb 5p. A shell may have gaps between its marks, so its centre is a mean and needn't be a level. Weight in a distant band can pull a mark far out, and the centre too.", "Densities of states are of both spins, and are converged to about 5%, except beside narrow peaks and in dips. Those at the Fermi level are averaged over about 0.1 eV, so beside a steep edge they take in its tail.", "The rest of the states lies in shells that aren't named, such as most elements' outer s, or in no orbital, as between the atoms. Most metals' empty p shells aren't projected on, so their neighbours' counts and shares take in part of that weight.", "These states are calculated without spin–orbit coupling, which would split Sb 5p.", "The remaining notes are on the crystal's structure and ground state.", "r²SCAN can give a metal moments that are too large, or that the real one lacks, and can choose the wrong order."], "values": {"filled_shells": {"Ti 3d": {"electrons_per_atom": 2.9, "centre_eV": -1.84, "lower_mark_eV": -4.0, "upper_mark_eV": -0.6}, "Mn 3d": {"electrons_per_atom": 5.8, "centre_eV": -2.5, "lower_mark_eV": -3.7, "upper_mark_eV": -1.2}, "Sb 5s": {"electrons_per_atom": 1.6, "centre_eV": -9.94, "lower_mark_eV": -10.8, "upper_mark_eV": -6.5}, "Sb 5p": {"electrons_per_atom": 3.9, "centre_eV": -3.22, "lower_mark_eV": -5.1, "upper_mark_eV": -1.2}}, "states_at_the_fermi_level_per_eV_per_atom": 0.41, "mean_states_per_eV_per_atom_in_ranges_from_the_fermi_level": {"−1.5 to 0 eV": 0.84, "−0.3 to 0 eV": 0.27, "0 to 0.3 eV": 0.9, "0 to 1.5 eV": 1.2}, "shares_at_the_fermi_level_percent": {"Ti 3d": 74, "Mn 3d": 15, "Sb 5p": 5, "the rest": 6}, "states_at_the_fermi_level_per_eV_per_atom_of_its_element": {"Ti 3d": 0.53, "Mn 3d": 0.43, "Sb 5s": 0.006, "Sb 5p": 0.072}}, "structure": {"cell": {"a": 10.359, "c": 4.985}, "sites": [["Ti", "16k", 0.0826, 0.2022, 0], ["Mn", "4a", 0, 0, 0.25], ["Sb", "8h", 0.1448, 0.6448, 0]], "relaxed_in": "r²SCAN", "starting_structure": "a calculated one, made by putting other elements into a structure from the Materials Project or the Crystallography Open Database and relaxing it with the learned potential PET-OMat"}, "ground_state": {"method": "r²SCAN", "program": "our DFT code", "energy_above_hull_meV_per_atom": 24, "magnetic_order": "ferrimagnetic"}, "notes_on_the_results": {"notes": ["Within 1.5 eV of the Fermi level the density of states, per eV and atom and averaged over about 0.1 eV, is highest (1.43) at the upper end of that range. Within 1.5 eV of the Fermi level it is lowest (0.26) at −0.20 eV."]}, "run_times": {"this_property": ["Our DFT code, r²SCAN single point with density of states (14 atoms, 8×8×8 k-mesh, 15×15×15 k-mesh for the density of states, spin-polarised): 2.2 min on 16 vCPUs (AMD EPYC)."]}}